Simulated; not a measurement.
{"formula": "ScGa3", "space_group": "R-3m", "property": "Bader charges", "method": {"name": "r²SCAN, with Bader's analysis of the density", "program": "our DFT code", "known_error": "In our tests on over 100 crystals, our DFT code's and VASP's mean charges of an element differed by 0.01 e in the median, and by about 0.3 e at most, in perchlorates, where our DFT code's match a calculation with all the electrons."}, "notes": ["A Bader charge is not an oxidation state: in a salt it's usually smaller, and in an alloy it also counts how the atoms share the space.", "Our own script averages the atoms' charges, and gives any maximum of the density on a bond between two like atoms of a non-metal or metalloid to those atoms.", "Electrons between the atoms, as in an electride, count as an atom's unless the density has a maximum there."], "values": {"mean_charges_e": {"Sc": 1.43, "Ga": -0.48}, "mean_basin_volumes_Å3": {"Sc": 11.5, "Ga": 18.8}}, "structure": {"cell": {"a": 5.882, "c": 20.402}, "sites": [["Sc", "3a", 0, 0, 0], ["Sc", "6c", 0, 0, 0.2203], ["Ga", "9e", 0.5, 0, 0], ["Ga", "18h", 0.1542, 0.8458, 0.5561]], "relaxed_in": "r²SCAN", "starting_structure": "a guess, made by putting other elements into a known structure and scaling its cell"}, "ground_state": {"method": "r²SCAN", "program": "our DFT code", "energy_above_hull_meV_per_atom": 26, "magnetic_order": "none"}, "notes_on_the_results": {"notes": ["The remaining notes are on the crystal's structure and ground state.", "The crystal lies 26 meV per atom above another structure of this formula, a measured one (COD 1523115) in space group Pm-3m."]}, "run_times": {"this_property": ["Our DFT code, r²SCAN single point with Bader charges (12 atoms, 500 k-points): 50 s on 4 vCPUs (Intel Xeon)."]}}